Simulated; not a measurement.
{"formula": "Sr4GeBi", "space_group": "C2/c", "property": "plasma frequency and Fermi velocity", "method": {"name": "r²SCAN", "program": "The DFT code and BoltzTraP2 26.3.1", "known_error": "In our tests on 28 metals, its plasma frequencies missed the measured ones by 13% in the median and were mostly too high, most of all in the magnets Fe and FeSn, at 1.7 and 2.6 times the measured."}, "notes": ["BoltzTraP2 interpolated the bands from 2575 irreducible k-points. The sums over the Fermi surface are at 300 K, without spin–orbit coupling. The plasma frequency is Drude's, unscreened. All electrons are taken to have one mean free path λ, which isn't calculated. Correlations that make electrons heavier are left out.", "These are the figures of the magnetic order that is given, and can change much with that order."], "caution": "Some of these results are doubtful; see the notes after them.", "values": {"plasma_frequency_eV": 1.8, "rms_fermi_velocity_1e5_m_per_s": 4.66, "resistivity_times_mean_free_path_1e-16_ohm_m2": 81.0, "lowest_plasma_frequency_eV": 0.39, "highest_plasma_frequency_eV": 3.05, "resistivity_times_mean_free_path_along_best_axis_1e-16_ohm_m2": 30.0, "resistivity_times_mean_free_path_along_worst_axis_1e-16_ohm_m2": 868, "spin_polarisation_of_current_percent": 6}, "structure": {"cell": {"a": 10.284, "b": 14.734, "c": 7.339, "beta": 122.61}, "sites": [["Sr", "8f", 0.1163, 0.1745, 0.0952], ["Sr", "8f", 0.2092, 0.4385, 0.2835], ["Ge", "4e", 0, 0.9984, 0.25], ["Bi", "4e", 0, 0.636, 0.25]], "relaxed_in": "r²SCAN", "starting_structure": "a calculated one from the Alexandria database"}, "ground_state": {"method": "r²SCAN", "program": "dft", "energy_above_hull_meV_per_atom": 86, "magnetic_order": "ferromagnetic", "kind_of_order_is_decided_in_this_method": false}, "notes_on_the_results": {"notes": ["The plasma frequency is 3.05 eV along c, 0.59 normal to the bc plane and 0.39 along b, with a root mean square of 1.80.", "The resistivity times λ is 30.0 × 10⁻¹⁶ Ω m² along c, 400 normal to the bc plane and 868 along b, with a harmonic mean of 81.0.", "The mean plasma frequency is 1.31 eV for the majority spin and 1.24 eV for the minority spin, which add in squares. In these sums the two spins have 0.04 and 0.19 states per eV and atom, with root-mean-square velocities of 8.56 and 3.48 × 10⁵ m/s. With one relaxation time, the current's spin polarisation is 6%, in favour of the majority spin.", "Its free electrons move almost only along one direction. Such a metal often opens a gap by a Peierls distortion, which needs a larger cell or less symmetry than the relaxation allows.", "The remaining notes are on the crystal's structure and ground state.", "The magnetic order is undecided, since no order with opposed spins was tried. DFT often gives a metal weak moments that the real one lacks, so this one's may not be real."]}, "run_times": {"this_property": ["r²SCAN single point with band energies, 11 runs (12 atoms, 245 k-points, spin-polarised): from 55 s (bands at 52 k-points) to 2.8 min (bands at 366 k-points) on 16 vCPUs, summing to 20 min.", "BoltzTraP2, band interpolation and Boltzmann transport, 5 runs (12 atoms): from 4 s (8 bands, 52 irreducible k-points) to 43 s (10 bands, 2,575 irreducible k-points) on 4 vCPUs (AMD EPYC), summing to 63 s.", "Together these used 5.5 vCPU-hours."]}}